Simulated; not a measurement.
{"formula": "C20H20Br2CuN4O4", "space_group": "P-1", "property": "refractive index and optical absorption", "method": {"name": "r²SCAN+rVV10 by independent particles, moved to HSE06's gap, without excitons, local fields, phonons or spin–orbit coupling", "program": "dft", "known_error": "We have no test on magnets, and in our tests on 54 other crystals with direct gaps over 1.2 eV, it missed the refractive index measured below the gap by 3% on average."}, "notes": ["The onsets share the error of HSE06's gap. In our tests on nine magnetic oxides of copper, HSE06's gap was always wider than the measured one, by 1.4 eV on average.", "The remaining notes are on the crystal's structure and ground state.", "r²SCAN binds monovalent Cu in oxides too weakly against divalent Cu and the metal, by about 0.1 eV for each Cu atom in our test against measurement. So it makes Cu₂O unstable against CuO and Cu, though the real one is stable. r²SCAN binds monovalent Cu in halides too weakly against divalent Cu and the metal, by 0.3 to 0.5 eV for each Cu atom in our tests against measurement. So it makes the real CuCl, CuBr and CuI unstable, and halides with less Cu too stable.", "Without a U, the gap in r²SCAN+rVV10 of a compound with moments on an open d shell can be several times too narrow.", "r²SCAN+rVV10 can choose the wrong magnetic order, or give one to a crystal that really has none."], "caution": "Some of these results are doubtful; see the notes after them.", "values": {"refractive_index_at_long_wavelengths": 1.75, "electronic_permittivity": 3.07, "refractive_index_at_589_nm": 1.79, "refractive_index_at_589_nm_by_polarisation": {"at 29° from a": 1.61, "at 40° from c": 1.83, "at 47° from b": 1.91}, "birefringence_at_long_wavelengths": 0.271, "birefringence_at_589_nm": 0.298, "abbe_number": 26, "onset_of_direct_absorption_at_1_per_μm_eV": 3.17, "onset_above_band_gap_eV": 0.01, "onset_of_direct_absorption_at_10_per_μm_eV": 4.58, "direct_absorption_at_589_nm_per_μm": 0, "efficiency_of_an_ideal_solar_cell_0.5_μm_thick_by_direct_absorption_percent": 0.5}, "structure": {"cell": {"a": 7.719, "b": 8.276, "c": 9.03, "alpha": 68.16, "beta": 85.8, "gamma": 72.21}, "sites": [["N", "2i", 0.1141, 0.6644, 0.5339], ["N", "2i", 0.2338, 0.4771, 0.7705], ["H", "2i", 0.025, 0.7291, 0.7409], ["H", "2i", 0.07, 0.2162, 0.6629], ["H", "2i", 0.0972, 0.0925, 0.5349], ["H", "2i", 0.087, 0.9043, 0.333], ["H", "2i", 0.1971, 0.4987, 0.9927], ["H", "2i", 0.2288, 0.5679, 0.2587], ["H", "2i", 0.4012, 0.338, 0.9774], ["H", "2i", 0.4019, 0.9411, 0.4354], ["H", "2i", 0.4602, 0.2668, 0.2975], ["H", "2i", 0.4904, 0.8645, 0.1965], ["Cu", "1a", 0, 0, 0], ["C", "2i", 0.0019, 0.8252, 0.4092], ["C", "2i", 0.1136, 0.6367, 0.6888], ["C", "2i", 0.1708, 0.2378, 0.0137], ["C", "2i", 0.2393, 0.5149, 0.5122], ["C", "2i", 0.256, 0.393, 0.9429], ["C", "2i", 0.288, 0.4739, 0.376], ["C", "2i", 0.3166, 0.3949, 0.664], ["C", "2i", 0.418, 0.307, 0.3992], ["C", "2i", 0.4482, 0.229, 0.687], ["C", "2i", 0.503, 0.8119, 0.4488], ["O", "2i", 0.077, 0.2166, 0.9156], ["O", "2i", 0.198, 0.147, 0.1584], ["Br", "2i", 0.2776, 0.833, 0.916]], "relaxed_in": "r²SCAN+rVV10", "starting_structure": "a measured one from the Crystallography Open Database"}, "ground_state": {"method": "r²SCAN+rVV10", "program": "dft", "energy_above_hull_meV_per_atom": 206, "magnetic_order": "antiferromagnetic"}, "notes_on_the_results": {"notes": ["Every transition is moved up by 1.71 eV, which makes the least direct gap 3.17 eV, as in HSE06. That is also its band gap, to within 0.02 eV.", "The transition across r²SCAN+rVV10's least direct gap is weak: its Kane energy 2|p|²/m is 0.03 eV, as a mean over polarisations. The first transition at that point whose mean Kane energy is 1 eV or more lies 2.35 eV higher.", "Some polarisation reaches 1 per μm at 3.17 eV, but from 3.24 to 3.81 eV none does, and only at 4.56 eV do they all. The first polarisation lies along a and the last at 37° from c, 50° apart. In between, the strongest absorption falls back to 0.00 per μm, at 3.35 eV.", "Up to 10 eV, the mean ε₂, smoothed by 0.1 eV, has 5 peaks, of which the lowest in energy and the most prominent are 1.2 at 4.6 eV, 3.5 at 6.1 eV, 3.3 at 7.4 eV and 2.5 at 9.4 eV.", "Sunlight (AM1.5G) offers 1.2 mA/cm² above the band gap of 3.16 eV, of which a film 500 nm thick on a mirror, with no reflection at its front, absorbs 0.2. With only the radiative loss of a perfect absorber with that gap, a film's efficiency would be 0.5%. That is as uncertain as the absorption near the edge.", "The shift exceeds the gap that it corrects, so the strength of the absorption near the edge is uncertain. Where that absorption is strong, the index is uncertain too, even at long wavelengths. In a magnet one shift for all transitions is crude, and those within an ion's own shell, which colour many such crystals, are missing. Local fields, which are strong in a molecule or a molecular ion, would lower the index most along its bonds, and can halve the birefringence, though they hardly changed a carbonate's.", "A weaker band lies below the main absorption, and the onset at 1 per μm may be either's.", "The remaining notes are on the crystal's structure and ground state.", "Its volume ends 5% smaller than in the measured structure from which it began. The calculation leaves out thermal and zero-point expansion.", "The spins lie 7.7 Å or more apart and hardly couple, so they would be paramagnetic at all but the lowest temperatures."]}, "run_times": {"this_property": ["HSE06 single point with band energies (102 atoms, 4 k-points, bands at 6 k-points, spin-polarised): 70 s on 32 vCPUs (AMD EPYC).", "r²SCAN+rVV10 single point with independent-particle optics (102 atoms, 48 k-points, 24-point k-mesh for the optics, 423 bands, k·p interpolation between the k-points, spin-polarised): 3.6 min on 16 vCPUs (AMD EPYC).", "r²SCAN+rVV10 single point with independent-particle optics (102 atoms, 48 k-points, 1 k-point for the optics, 121 empty bands, spin-polarised): 4.4 min on 16 vCPUs (AMD EPYC).", "Together these used 2.8 vCPU-hours."]}}